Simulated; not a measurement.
{"material": "amorphous Ta₅₇La₃₃Hf₁₀ oxide", "family": "amorphous high-κ oxides", "design": {"base": "Ta", "second": "Hf", "second_percent": 10, "third": "La", "third_percent": 33, "fourth": null, "fourth_percent": 0, "nitrogen": 0}, "nominal_atomic_percent": {"Hf": 3.21, "La": 10.58, "O": 67.95, "Ta": 18.27}, "method": "One cell of this glass, which learned potentials quenched from the melt and DFT then relaxed. One cell's values scatter about the glass's. Springs kept the hot anions from pairing. So fast a quench leaves more disorder than a real glass has, and the composition may really crystallise or unmix. VASP then calculated the cells in r²SCAN+rVV10 at one k-point, without spin. A cell counts as relaxed if no force is over 0.15 eV/Å. A learned potential proposes how the ions follow a strain or a field, and directions in which it slides are pinned. That can leave one cell's modulus a fifth too high. The moduli are Voigt's averages, an upper bound. Neighbours are counted within 1.32 times the cation's usual distance to its three nearest anions, and their means are over the cations. The mean bond length averages each kind of bond's median. The formation energy is from the elements' crystals and molecules, whose runs had their own cutoff and k-meshes, with no correction. The electrons' responses are plain r²SCAN's. The spectrum is of independent electrons on a finer mesh, with the empty bands raised by HSE06's shift. Tauc's line is fitted where α is 30,000 to 200,000 per cm, and no gap is given where it ends well below the cells' lowest transitions. The index is at 633 nm, from ε∞ in a finite field, with that spectrum's dispersion.", "check_against_measurements": {"summary": "Against measurements on dense films and bulk glasses of oxides and oxynitrides, this method's mean error, and its root-mean-square error in a change, were: density 1% low and 5% (45 cases); Young's modulus 18% low and 21% (29 cases); index 1% high and 3% (34 cases); dielectric constant κ 3% low and 37% (76 cases); Tauc gap 13% low and 23% (31 cases, and 1 with no value). Over amorphous materials of all sorts, they were 1% high and 2% for 50 bond lengths, and 1% high and 13% for 53 coordination numbers. No formation energy or thermal conductivity was compared.", "properties": {"density": {"bar": "met", "least_change_taken_as_resolved": "12%"}, "Young's modulus": {"bar": "missed, with an error in a change of 21% (23% among films), against a bar of 11% and 64% for predicting no change", "least_change_taken_as_resolved": "26%"}, "refractive index": {"bar": "missed, with an error in a change of 4.1% among films, against a bar of 3.5% and 19% for predicting no change", "least_change_taken_as_resolved": "7%"}, "dielectric constant κ": {"bar": "missed, with an error in a change of 37% (45% among films), against a bar of 15% and 90% for predicting no change", "least_change_taken_as_resolved": "57%"}, "Tauc gap": {"bar": "missed, with an error in a change of 23%, against a bar of 9% and 39% for predicting no change", "least_change_taken_as_resolved": "26%"}, "mean bond length": {"bar": "missed, with an error in a change of 2.7% among films, against a bar of 2% and 22% for predicting no change", "least_change_taken_as_resolved": "4%"}, "mean coordination number": {"bar": "missed, with an error in a change of 13% (15% among films), against a bar of 10% and 69% for predicting no change", "least_change_taken_as_resolved": "17%"}}}, "known_limit": "In the comparison with measurements, five of nine films with much La or Zr had a calculated κ of 1.6 to 1.8 times the measured one, though two of LaLuO₃ had a third too little. So a rise in κ that comes from adding either may not be real.", "atoms_in_the_cell": {"Hf": 3, "La": 11, "O": 70, "Ta": 19}, "density_g_per_cm3": 7.251, "youngs_modulus_gpa": 77.338, "mean_coordination": 6.152, "mean_bond_length_angstrom": 2.159, "formation_energy_ev_per_atom": -3.373, "static_dielectric_constant": 17.521, "refractive_index": 2.043, "tauc_gap_ev": 5.16, "bulk_modulus_gpa": 75.209, "shear_modulus_gpa": 29.105, "electronic_dielectric_constant": 4.034, "hse06_gap_between_levels_at_gamma_ev": 4.932, "failures": [], "structure_from_the_learned_potential": {"cubic_cell_side_angstrom": 11.508, "positions_angstrom": {"Hf": [[6.396, 7.576, 5.813], [2.554, 4.205, 5.715], [5.174, 10.739, 7.469]], "La": [[9.629, 0.263, 4.734], [6.016, 2.352, 6.657], [8.624, 3.233, 10.533], [3.856, 9.075, 10.292], [0.028, 2.809, 2.335], [2.603, 10.061, 2.684], [5.298, 5.052, 3.824], [5.924, 0.272, 0.061], [3.063, 5.23, 9.163], [0.166, 10.754, 7.903], [2.086, 6.215, 2.238]], "O": [[4.587, 7.162, 6.822], [0.466, 4.26, 6.578], [0.797, 8.242, 7.023], [1.575, 2.8, 4.664], [11.463, 6.798, 5.182], [4.885, 9.857, 3.397], [2.648, 2.963, 10.153], [1.956, 0.864, 7.015], [9.296, 2.176, 3.274], [7.233, 1.308, 4.687], [7.265, 8.826, 2.166], [2.906, 3.327, 7.678], [2.174, 6.038, 6.828], [5.849, 10.377, 9.359], [10.915, 1.641, 6.213], [3.237, 0.235, 10.138], [8.098, 7.652, 4.619], [6.775, 5.47, 5.683], [9.801, 5.27, 6.805], [7.077, 0.056, 7.325], [9.706, 7.628, 2.125], [5.487, 7.394, 4.0], [0.676, 9.392, 9.724], [9.344, 5.027, 0.443], [10.259, 9.321, 4.522], [3.488, 9.598, 7.837], [6.113, 0.476, 2.65], [4.986, 0.37, 5.686], [2.375, 7.545, 9.081], [0.191, 0.78, 3.584], [9.614, 0.058, 8.335], [2.864, 0.324, 4.145], [0.636, 5.755, 8.904], [2.187, 3.8, 1.882], [1.77, 1.466, 0.83], [9.358, 10.781, 2.385], [10.04, 7.498, 10.712], [8.396, 3.233, 6.785], [7.324, 1.302, 9.758], [6.563, 4.248, 11.0], [2.33, 10.11, 0.395], [3.932, 4.833, 0.122], [6.252, 4.269, 8.083], [4.504, 1.122, 8.118], [5.869, 9.512, 5.983], [3.525, 7.995, 1.891], [5.747, 6.446, 1.575], [7.29, 7.086, 10.712], [0.639, 10.585, 5.551], [11.407, 5.354, 2.151], [10.289, 1.913, 0.526], [2.557, 8.626, 5.242], [10.409, 3.034, 8.81], [7.541, 7.091, 7.561], [11.23, 10.974, 0.163], [0.745, 6.821, 0.012], [4.713, 6.737, 10.048], [5.244, 9.521, 0.651], [2.952, 5.427, 4.183], [8.554, 5.367, 9.111], [0.982, 0.875, 9.403], [4.636, 2.059, 0.887], [1.007, 8.397, 3.168], [8.399, 10.846, 11.029], [4.437, 3.579, 5.433], [10.398, 7.388, 8.307], [8.315, 9.195, 8.96], [7.851, 1.456, 1.004], [7.784, 10.281, 4.389], [6.705, 3.604, 2.733]], "Ta": [[3.217, 3.094, 0.482], [10.426, 6.383, 0.918], [2.902, 7.95, 6.968], [1.472, 0.092, 11.132], [5.405, 8.332, 2.202], [5.878, 5.897, 11.268], [9.551, 0.142, 0.742], [7.718, 5.079, 7.354], [7.94, 11.164, 8.981], [8.567, 7.387, 9.32], [1.436, 0.929, 5.042], [7.465, 1.98, 2.824], [0.499, 8.624, 4.948], [8.739, 8.78, 3.342], [2.75, 1.622, 8.612], [0.006, 6.181, 7.025], [10.344, 3.245, 7.047], [6.046, 11.057, 4.372], [0.375, 7.547, 9.74]]}}, "structure_relaxed_by_dft": {"cubic_cell_side_angstrom": 11.489, "positions_angstrom": {"Hf": [[6.389, 7.582, 5.825], [2.548, 4.215, 5.69], [5.132, 10.747, 7.462]], "La": [[9.59, 0.272, 4.766], [5.978, 2.366, 6.653], [8.632, 3.215, 10.537], [3.853, 9.062, 10.282], [0.006, 2.83, 2.331], [2.552, 10.048, 2.709], [5.306, 5.061, 3.816], [5.934, 0.268, 0.035], [3.095, 5.212, 9.124], [0.235, 10.721, 7.844], [2.1, 6.199, 2.218]], "O": [[4.587, 7.132, 6.845], [0.463, 4.252, 6.602], [0.789, 8.232, 7.019], [1.551, 2.83, 4.641], [11.426, 6.76, 5.183], [4.856, 9.853, 3.387], [2.664, 2.969, 10.108], [1.992, 0.866, 6.969], [9.266, 2.152, 3.261], [7.178, 1.312, 4.684], [7.255, 8.772, 2.181], [2.924, 3.335, 7.633], [2.154, 6.029, 6.803], [5.854, 10.375, 9.331], [10.932, 1.644, 6.182], [3.207, 0.195, 10.062], [8.091, 7.669, 4.667], [6.763, 5.475, 5.676], [9.778, 5.243, 6.809], [7.05, 0.057, 7.276], [9.691, 7.604, 2.175], [5.483, 7.406, 4.013], [0.738, 9.417, 9.752], [9.352, 5.006, 0.467], [10.233, 9.319, 4.578], [3.459, 9.609, 7.809], [6.117, 0.457, 2.628], [4.923, 0.38, 5.69], [2.382, 7.544, 9.042], [0.173, 0.786, 3.559], [9.605, 11.432, 8.143], [2.871, 0.39, 4.069], [0.661, 5.77, 8.909], [2.189, 3.782, 1.892], [1.755, 1.486, 0.747], [9.308, 10.731, 2.412], [10.023, 7.488, 10.714], [8.37, 3.217, 6.798], [7.386, 1.297, 9.703], [6.551, 4.22, 10.984], [2.383, 10.124, 0.42], [3.916, 4.825, 0.117], [6.21, 4.269, 8.082], [4.524, 1.155, 8.137], [5.831, 9.513, 5.974], [3.51, 8.002, 1.862], [5.711, 6.433, 1.591], [7.275, 7.052, 10.74], [0.701, 10.564, 5.497], [11.414, 5.343, 2.157], [10.279, 1.901, 0.519], [2.543, 8.576, 5.228], [10.395, 2.99, 8.82], [7.518, 7.076, 7.581], [11.223, 10.929, 0.255], [0.745, 6.833, 0.032], [4.716, 6.727, 10.019], [5.27, 9.515, 0.638], [2.957, 5.441, 4.169], [8.544, 5.351, 9.108], [0.971, 0.889, 9.363], [4.632, 2.043, 0.866], [0.978, 8.363, 3.152], [8.447, 10.83, 10.973], [4.429, 3.592, 5.401], [10.387, 7.39, 8.317], [8.266, 9.161, 8.963], [7.844, 1.452, 0.988], [7.75, 10.27, 4.415], [6.698, 3.617, 2.705]], "Ta": [[3.19, 3.062, 0.479], [10.411, 6.387, 0.942], [2.905, 7.934, 6.971], [1.445, 0.05, 11.082], [5.387, 8.331, 2.208], [5.836, 5.858, 11.269], [9.525, 0.134, 0.77], [7.691, 5.07, 7.349], [7.943, 11.121, 8.91], [8.538, 7.355, 9.344], [1.435, 0.951, 5.006], [7.428, 1.975, 2.813], [0.489, 8.585, 4.94], [8.726, 8.787, 3.362], [2.742, 1.627, 8.588], [11.488, 6.168, 7.029], [10.325, 3.225, 7.053], [6.014, 11.048, 4.386], [0.382, 7.555, 9.741]]}}, "run_times": ["melt and quench on the learned potential PET-MAD-S 1.6 (with VASP's single points, to correct its pressure), 6 runs (96 to 103 atoms): 6,751 to 9,621 s each on 4 vCPUs (AMD EPYC).", "r²SCAN+rVV10 relaxation in VASP, 6 runs (96 to 103 atoms): 753 to 5,496 s each on 16 vCPUs (AMD EPYC, Intel Xeon).", "r²SCAN response to a field in VASP, 4 runs (97 to 103 atoms): 3,032 to 4,993 s each on 16 vCPUs (AMD EPYC).", "r²SCAN+rVV10 force constants in VASP, 4 runs (97 to 103 atoms): 660 to 1,259 s each on 16 vCPUs (AMD EPYC, Intel Xeon).", "r²SCAN+rVV10 elastic constants in VASP, 6 runs (96 to 103 atoms): 1,592 to 2,421 s each on 16 vCPUs (AMD EPYC, Intel Xeon).", "HSE06 levels in VASP, 4 runs (97 to 103 atoms): 248 to 435 s each on 16 vCPUs (AMD EPYC, Intel Xeon).", "r²SCAN optical spectrum in VASP, 4 runs (97 to 103 atoms): 776 to 1,871 s each on 16 vCPUs (AMD EPYC, Intel Xeon)."]}